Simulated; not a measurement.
{"formula": "NbNi4Ag", "space_group": "F-43m", "property": "relaxed structure and formation energy", "method": {"name": "r²SCAN", "program": "dft", "known_error": "On alloys and other crystals with few anions or none in our tests, it missed measured formation enthalpies by 0.05 eV per atom and volumes by 1.5% on average. Its competing phases and elements may have used any of our builds. Put on one zero, their energies agreed within 0.13 meV per atom in nine of ten, but about one magnetic run in fifty ended in another state."}, "notes": ["A learned potential took the relaxation's first steps, and DFT finished it. No distortion of lower symmetry was looked for, except any that an order of spins or orbitals brings, so the crystal may be unstable against one.", "The hull is built from a list of measured and predicted phases of these elements, in the same method. Most of those were relaxed by a learned potential and then loosely by DFT, which in a few left the potential's cell as it was.", "In our tests the cohesive energies of 22 transition metals missed by 0.4 eV per atom on average, and a compound carries its elements' errors in proportion.", "The states at the Fermi level are averaged over about 0.1 eV.", "The formation energy is relative to bcc Nb, ferromagnetic fcc Ni and fcc Ag.", "Our list of phases has no other structure of this formula, so none was compared."], "values": {"formation_energy_eV_per_atom": -0.118, "energy_above_hull_meV_per_atom": 70, "cohesive_energy_eV_per_atom": 4.77, "band_gap_eV": 0.0, "states_at_fermi_level_per_eV_per_atom": 0.54, "unenhanced_sommerfeld_coefficient_mJ_per_K2_per_mol_of_atoms": 1.26, "density_g_per_cm3": 9.7, "volume_Å3_per_atom": 12.43, "magnetic_order": "none", "dimensions_of_bonding": 3, "is_polar": false, "nearest_neighbours_Å": {"Ni–Ni": 2.36, "Nb–Ni": 2.77, "Ni–Ag": 2.77}, "neighbours": {"Nb": "12 Ni at 2.77 Å and 4 Ag at 2.89 Å", "Ni": "6 Ni at 2.36 Å, 3 Ag at 2.77 Å and 3 Nb at 2.77 Å [icosahedron]", "Ag": "12 Ni at 2.77 Å and 4 Nb at 2.89 Å"}, "lowest_mixture_of_other_formulas": [{"formula": "NbNi3", "space_group": "Pmmn", "share_of_atoms": 0.667, "formation_energy_eV_per_atom": -0.281, "structure_is_from": "the Materials Project"}, {"formula": "Ag", "share_of_atoms": 0.167}, {"formula": "Ni", "share_of_atoms": 0.167}], "energy_above_that_mixture_meV_per_atom": 70}, "structure": {"cell": {"a": 6.681}, "sites": [["Nb", "4a", 0, 0, 0], ["Ni", "16e", 0.6249, 0.6249, 0.6249], ["Ag", "4c", 0.25, 0.25, 0.25]], "relaxed_in": "r²SCAN", "before_relaxation": {"source": "a calculated one from the Alexandria database", "space_group": "F-43m", "cell": {"a": 6.761}, "sites": [["Nb", "4a", 0, 0, 0], ["Ni", "16e", 0.625, 0.625, 0.625], ["Ag", "4c", 0.25, 0.25, 0.25]]}}, "notes_on_the_results": {"notes": ["No lower state came from starting with parallel or opposed spins. The first, coarse run had moments, which died in the relaxation."]}, "run_times": {"relaxation_and_ground_state": ["The learned potential PET-OMat, first guess at the structure, which DFT may not use (6 atoms): 10 s on 4 vCPUs (AMD EPYC).", "r²SCAN single point, 12 runs: from 6 s (6 atoms, 432 k-points, light settings) to 40 s (12 atoms, 216 k-points, spin-polarised, light settings) on 4 vCPUs, summing to 3.7 min.", "r²SCAN relaxation, 2 runs (6 atoms, 8×8×8 k-mesh, spin-polarised, 5 steps): 20 to 21 s each on 4 vCPUs.", "r²SCAN single point with band energies (6 atoms, 9×9×9 k-mesh, bands at 108 k-points): 10 s on 4 vCPUs (AMD EPYC).", "Together these used 19 vCPU-minutes."]}}